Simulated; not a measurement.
{"formula": "Fe4Rh2Ir3", "space_group": "C2/m", "property": "plasma frequency and Fermi velocity", "method": {"name": "r²SCAN", "program": "The DFT code and BoltzTraP2 26.3.1", "known_error": "In our tests on 28 metals, its plasma frequencies missed the measured ones by 13% in the median and were mostly too high, most of all in the magnets Fe and FeSn, at 1.7 and 2.6 times the measured."}, "notes": ["BoltzTraP2 interpolated the bands from 5126 irreducible k-points. The sums over the Fermi surface are at 300 K, without spin–orbit coupling. The plasma frequency is Drude's, unscreened. All electrons are taken to have one mean free path λ, which isn't calculated. Correlations that make electrons heavier are left out.", "These are the figures of the magnetic order that is given, and can change much with that order.", "The remaining notes are on the crystal's structure and ground state.", "r²SCAN puts the magnetic metals Cr, Fe and Co too low in energy beside many of their compounds, so one that has been made can seem unstable, most of all where that element is among its competing phases.", "r²SCAN can give a metal moments that are too large, or that the real one lacks, and can choose the wrong order."], "values": {"plasma_frequency_eV": 2.86, "rms_fermi_velocity_1e5_m_per_s": 2.66, "resistivity_times_mean_free_path_1e-16_ohm_m2": 17.1, "lowest_plasma_frequency_eV": 2.33, "highest_plasma_frequency_eV": 3.25, "resistivity_times_mean_free_path_along_best_axis_1e-16_ohm_m2": 13.1, "resistivity_times_mean_free_path_along_worst_axis_1e-16_ohm_m2": 24.8}, "structure": {"cell": {"a": 8.142, "b": 3.836, "c": 7.901, "beta": 103.97}, "sites": [["Fe", "4i", 0.0063, 0, 0.3346], ["Fe", "4i", 0.3368, 0, 0.1099], ["Rh", "4i", 0.3286, 0, 0.779], ["Ir", "2a", 0, 0, 0], ["Ir", "4i", 0.3359, 0, 0.4397]], "relaxed_in": "r²SCAN", "starting_structure": "a calculated one from the Alexandria database"}, "ground_state": {"method": "r²SCAN", "program": "dft", "energy_above_hull_meV_per_atom": 76, "magnetic_order": "antiferromagnetic"}, "notes_on_the_results": {"notes": ["The plasma frequency is 3.25 eV along b, 2.93 at 15° from c and 2.33 at 15° from the normal to the bc plane, with a root mean square of 2.86. On their own k-mesh, these sums have 0.59 states per eV and atom at the Fermi level.", "The resistivity times λ is 13.1 × 10⁻¹⁶ Ω m² along b, 16.9 at 17° from c and 24.8 at 17° from the normal to the bc plane, with a harmonic mean of 17.1."]}, "run_times": {"this_property": ["r²SCAN single point with band energies, 31 runs (18 atoms, 432 k-points, spin-polarised): from 43 s (bands at 321 k-points) to 4.0 min (bands at 284 k-points) on 16 vCPUs, summing to 48 min.", "BoltzTraP2, band interpolation and Boltzmann transport, 4 runs (18 atoms): from 4 s (26 bands, 82 irreducible k-points) to 23 s (26 bands, 1,985 irreducible k-points) on 4 vCPUs (AMD EPYC), summing to 39 s.", "BoltzTraP2, band interpolation and Boltzmann transport (18 atoms, 26 bands, 5,126 irreducible k-points): 65 s on 32 vCPUs (AMD EPYC).", "Together these used 13 vCPU-hours."]}}